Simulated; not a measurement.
{"formula": "C9H9NO2", "space_group": "P-1", "property": "Bader charges", "method": {"name": "r²SCAN+rVV10, with Bader's analysis of the density", "program": "our DFT code", "known_error": "In our tests on over 100 crystals, our DFT code's and VASP's mean charges of an element differed by 0.01 e in the median, and by about 0.3 e at most, in perchlorates, where our DFT code's match a calculation with all the electrons."}, "notes": ["Sites are numbered by element in the order of the structure's list, and are given only where an element's atoms differ by 0.05 e or more.", "A Bader charge is not an oxidation state: in a salt it's usually smaller, and in an alloy it also counts how the atoms share the space.", "Our own script averages the atoms' charges, and gives any maximum of the density on a bond between two like atoms of a non-metal or metalloid to those atoms.", "The remaining notes are on the crystal's structure and ground state.", "In a crystal of molecules, the gap in r²SCAN+rVV10 was typically 35 to 45% narrower than by G₀W₀ in our tests."], "structure": {"cell": {"a": 7.076, "b": 7.617, "c": 8.283, "alpha": 104.44, "beta": 115.01, "gamma": 101.88}, "sites": [["C", "2i", 0.0157, 0.0113, 0.2498], ["C", "2i", 0.1402, 0.3458, 0.7226], ["C", "2i", 0.1529, 0.3311, 0.8914], ["C", "2i", 0.2271, 0.5268, 0.7197], ["C", "2i", 0.2526, 0.5008, 0.054], ["C", "2i", 0.29, 0.5271, 0.2512], ["C", "2i", 0.3279, 0.6966, 0.8818], ["C", "2i", 0.3375, 0.6784, 0.0477], ["C", "2i", 0.4308, 0.8287, 0.2406], ["H", "2i", 0.0693, 0.1249, 0.2046], ["H", "2i", 0.0614, 0.2175, 0.5926], ["H", "2i", 0.1135, 0.9687, 0.7156], ["H", "2i", 0.1582, 0.0122, 0.3746], ["H", "2i", 0.1337, 0.4759, 0.2513], ["H", "2i", 0.2133, 0.5333, 0.5859], ["H", "2i", 0.3959, 0.4489, 0.3155], ["H", "2i", 0.3977, 0.8351, 0.878], ["H", "2i", 0.431, 0.8129, 0.4868], ["O", "2i", 0.0741, 0.1654, 0.9115], ["O", "2i", 0.4795, 0.9941, 0.7066], ["N", "2i", 0.401, 0.7356, 0.3524]], "relaxed_in": "r²SCAN+rVV10", "starting_structure": "a measured one from the Crystallography Open Database"}, "values": {"mean_charges_e": {"C": 0.3, "H": 0.11, "O": -1.21, "N": -1.3}, "charges_of_unlike_sites_e": {"C1": 0.44, "C2": -0.04, "C3": 0.56, "C4": -0.04, "C5": -0.01, "C6": 0.36, "C7": -0.02, "C8": -0.03, "C9": 1.5, "H1": 0.07, "H2": 0.06, "H3": 0.05, "H4": 0.04, "H5": 0.07, "H6": 0.04, "H7": 0.05, "H8": 0.12, "H9": 0.52, "O1": -1.16, "O2": -1.27}, "mean_basin_volumes_Å3": {"C": 9.0, "H": 6.0, "O": 16.5, "N": 14.2}}, "ground_state": {"method": "r²SCAN+rVV10", "program": "our DFT code", "energy_above_hull_meV_per_atom": 183, "magnetic_order": "none"}, "notes_on_the_results": {"notes": ["The remaining notes are on the crystal's structure and ground state.", "Its volume ends 5% smaller than in the measured structure from which it began. The calculation leaves out thermal and zero-point expansion."]}, "run_times": {"this_property": ["Our DFT code, r²SCAN+rVV10 single point with Bader charges (42 atoms, 120 k-points): 34 s on 16 vCPUs (Intel Xeon)."]}}